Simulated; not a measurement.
{"formula": "CuInSe2", "space_group": "I-42d", "property": "dilute substitutional solute", "of": {"solute": "Mn"}, "method": {"name": "r²SCAN supercell, relaxed in a fixed cell and corrected for its strain", "program": "dft", "known_error": "In pure non-magnetic metals, plain r²SCAN missed 22 measured heats of solution by 0.13 eV on average and up to 0.5, 32 changes of volume by 0.6 Å³ and up to 3.8, with transition metals' the worst, and 18 bindings with a vacancy by 0.07 eV and up to 0.2, and all three heats at saturation were 0.3 to 0.7 eV too high; no compound was checked."}, "notes": ["One atom of Mn took the place of one of In or Cu or Se in a supercell of 48 atoms that repeats every 10.9 Å, and the atoms were relaxed in the fixed cell. Each of three unlike sites was calculated.", "No site between the atoms was calculated. Each relaxation kept its starting symmetry, so a lower form with less would have been missed. Zero-point motion and the entropy of vibrations are left out.", "The remaining notes are on the crystal's structure and ground state.", "r²SCAN puts Cu's and Ag's filled d levels too high, so such a compound's gap is typically 0.6 to 1.1 eV too narrow, and can close."], "caution": "Some of these results are doubtful; see the notes after them.", "structure": {"cell": {"a": 5.803, "c": 11.67}, "sites": [["Cu", "4a", 0, 0, 0], ["In", "4b", 0, 0, 0.5], ["Se", "8d", 0.2205, 0.25, 0.125]], "relaxed_in": "r²SCAN", "starting_structure": "a measured one from the Crystallography Open Database"}, "values": {"replaces": "In", "heat_of_solution_from_its_element_eV": -1.85, "chemical_potential_of_the_replaced_atom_for_that_heat_from_its_element_eV": -1.78, "heat_of_solution_at_saturation_eV": null, "change_of_volume_Å3_per_solute_atom": -8.7, "solute_moment_μB": 4.2}, "ground_state": {"method": "r²SCAN", "program": "dft", "energy_above_hull_meV_per_atom": 0, "magnetic_order": "none"}, "notes_on_the_results": {"notes": ["With the Mn on Cu, a check fails. The electrons or holes that it frees crowd the bands of so small a supercell, which can make its energy far too high. So any figure below for the heat at saturation is only as calculated, and doesn't count as a value.", "Its heat of solution on In is −1.85 eV, counted from antiferromagnetic δ-Mn (space group Im-3m, lower in r²SCAN than its usual form), so dissolving it gives off heat. That is for the growth of the host that favours the solute most, with a chemical potential, counted from the element at 0 K, of −1.78 eV for In, in equilibrium with elemental Se and solid Cu₂InSe₃ from OQMD. It would be −0.55 eV on Cu and 2.19 eV on Se, in the growth that favours each. At saturation the heat on In is 0.03 eV, with chemical potentials, counted from the elements at 0 K, of −1.43 eV for Mn and −1.32 eV for In, in equilibrium with solid Cu₂InSe₃ from OQMD and solid MnSe from the Materials Project. The higher that is, the less dissolves.", "Relaxing moves the nearest atoms: 4 Se by 0.09 Å inwards on average. By the cell's stress and the host's bulk modulus, each atom of Mn would shrink the crystal by 8.7 Å³, or 36% of a mean atom's volume. The Mn has a moment of 4.23 μB. A real solute's may fluctuate or be screened, which this calculation can't show, and its size and heat depend on it.", "Only the neutral solute was calculated. The host's bands only touch or overlap slightly, so the real crystal may have a gap, and a charged solute may then cost less."]}, "run_times": {"this_property": ["Choice of a supercell: 2 s on 16 vCPUs (Intel Xeon).", "r²SCAN single point, 9 runs: from 33 s (8 atoms, 840 k-points) to 11 min (48 atoms, 140 k-points, spin-polarised) on 16 vCPUs (AMD EPYC), summing to 38 min.", "r²SCAN relaxation in a fixed cell, 9 runs (48 atoms, 18 k-points): from 56 s (4 steps) to 9.1 min (26 steps) on 16 vCPUs (AMD EPYC), summing to 28 min.", "Together these used 18 vCPU-hours.", "Its runs, timed or not, include those on the perfect crystal, but not any shared ones behind its elements' energies and its competing phases."]}}